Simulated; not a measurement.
{"formula": "MgPdSn", "space_group": "F-43m", "property": "band gap", "method": {"name": "HSE06, without phonons or spin–orbit coupling", "program": "dft", "known_error": "In our tests HSE06 closed several narrow gaps, of up to 0.3 eV, and an optical one of 0.75 eV. A zero can also be false where the real crystal has a lower symmetry."}, "structure": {"cell": {"a": 6.3}, "sites": [["Mg", "4a", 0, 0, 0], ["Pd", "4c", 0.25, 0.25, 0.25], ["Sn", "4b", 0.5, 0.5, 0.5]], "relaxed_in": "r²SCAN", "starting_structure": "a calculated one, made by putting other elements into a structure from the Materials Project or the Crystallography Open Database and relaxing it with the learned potential PET-OMat"}, "values": {"band_gap_eV": 0.0, "band_gap_with_spin_orbit_eV": null}, "ground_state": {"method": "r²SCAN", "program": "dft", "energy_above_hull_meV_per_atom": 0, "band_gap_eV": 0.0, "band_gap_with_spin_orbit_eV": 0.0, "magnetic_order": "none"}, "notes_on_the_results": {"notes": ["HSE06 with spin–orbit coupling wasn't run, since so plain a metal would have no gap with it either."]}, "run_times": {"this_property": ["HSE06 single point with band energies (3 atoms, 6×6×6 k-mesh, bands at 2 k-points): 19 s on 16 vCPUs (AMD EPYC)."]}}